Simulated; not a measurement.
{"formula": "Tl5GaCl6", "space_group": "C2/m", "property": "orbital make-up of the electronic states", "method": {"name": "r²SCAN+rVV10, with Löwdin's projections of the states", "program": "our DFT code", "known_error": "In our tests on 61 crystals, our DFT code and VASP agreed within 0.05 eV on a centre and 1 point on a share nine times in ten, but another choice of orbitals often changes a share by 10 to 60% of itself, and typically moves a centre by 0.1 eV, or by 0.3 for an early metal's d and 0.7 for a metal's p."}, "notes": ["Our DFT code projects the states on free atoms' orbitals, made orthogonal by Löwdin's method, and our own script averages over energy, so counts and shares are approximate.", "A shell's centre is the mean energy of the middle 80% of its filled states, over all its element's atoms, and its marks are the means around their 10% and 90% points. Its count includes its share of the bonds, so a formally empty shell has one too.", "Energies are from the valence-band top, and states are counted down to −17 eV. A shell may have gaps between its marks, so its centre is a mean and needn't be a level. Weight in a distant band can pull a mark far out, and the centre too.", "The shares of the highest filled and the lowest empty state are means over any states that are degenerate with them. Those within 0.3 eV can differ, since a flatter band nearby can outweigh that state.", "The rest of the states lies in shells that aren't named, such as most elements' outer s, or in no orbital, as between the atoms.", "These states are calculated without spin–orbit coupling, which would split Tl 6p.", "The remaining notes are on the crystal's structure and ground state.", "Without spin–orbit coupling, the gap in r²SCAN+rVV10 of a halide of Tl or Pb is typically about 10% too narrow.", "With spin–orbit coupling a gap in r²SCAN+rVV10 is usually too narrow, so it needn't be nearer the real one than the gap without."], "values": {"filled_shells": {"Tl 6s": {"electrons_per_atom": 1.9, "centre_eV": -3.84, "lower_mark_eV": -5.3, "upper_mark_eV": -0.9}, "Tl 6p": {"electrons_per_atom": 0.8, "centre_eV": null, "lower_mark_eV": null, "upper_mark_eV": -1.8}, "Ga 4s": {"electrons_per_atom": 1.9, "centre_eV": -2.86, "lower_mark_eV": -5.0, "upper_mark_eV": -0.3}, "Ga 4p": {"electrons_per_atom": 0.8, "centre_eV": null, "lower_mark_eV": null, "upper_mark_eV": -1.9}, "Cl 3p": {"electrons_per_atom": 5.4, "centre_eV": -2.56, "lower_mark_eV": -4.4, "upper_mark_eV": -1.1}}, "shares_within_0.3_eV_of_the_valence_band_top_percent": {"Cl 3p": 54, "Ga 4s": 25, "Tl 6s": 18, "Tl 6p": 2, "the rest": 1}, "shares_within_0.3_eV_of_the_conduction_band_bottom_percent": {"Tl 6p": 70, "Ga 4p": 12, "Cl 3p": 2, "Tl 6s": 1, "the rest": 15}, "shares_of_the_highest_filled_state_percent": {"Cl 3p": 56, "Tl 6s": 22, "Ga 4s": 21, "the rest": 1}, "shares_of_the_lowest_empty_state_percent": {"Tl 6p": 73, "Ga 4p": 11, "the rest": 15}}, "structure": {"cell": {"a": 7.75, "b": 13.249, "c": 7.719, "beta": 109.13}, "sites": [["Tl", "2a", 0, 0, 0], ["Tl", "4g", 0, 0.3278, 0], ["Tl", "4h", 0, 0.1638, 0.5], ["Ga", "2d", 0, 0.5, 0.5], ["Cl", "4i", 0.2671, 0, 0.7561], ["Cl", "8j", 0.2368, 0.3403, 0.7374]], "relaxed_in": "r²SCAN+rVV10", "starting_structure": "a calculated one from the Alexandria database"}, "ground_state": {"method": "r²SCAN+rVV10", "program": "our DFT code", "energy_above_hull_meV_per_atom": 85, "magnetic_order": "none"}, "notes_on_the_results": {"notes": ["Part of Tl 6p lies far down, among the s bands, which pull its lower mark down to −14.8 eV, and can pull its centre too, which comes out at −5.05 eV, so neither is given as a value.", "Part of Ga 4p lies far down, among the s bands, which pull its lower mark down to −14.8 eV, and can pull its centre too, which comes out at −4.76 eV, so neither is given as a value."]}, "run_times": {"this_property": ["Our DFT code, r²SCAN+rVV10 single point with density of states (12 atoms, 4×4×4 k-mesh, 648-point k-mesh for the density of states): 55 s on 16 vCPUs (Intel Xeon)."]}}